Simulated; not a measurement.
{"series": "Capture at the levels of v_O–v_O in wurtzite ZnO", "what_changes": "the charge", "about": "These values are gathered from the members' own records, and the series may have further members that aren't given here. A pair of members is compared in the methods that have both. The methods disagree on it if two put it in opposite orders, each by more than any stated margin, and it's otherwise too close to tell if one is within that margin. Signs are counted likewise. A percentage is null where the mean size is within the margin. Agreement between methods doesn't show that they're right.", "quantities": [{"quantity": "the level above the valence band, in eV", "methods_and_checks": ["DFT, in supercells of 120 to 224 sites, with the screened hybrid HSE06, r²SCAN with 1/ε∞ of exact exchange (DD-r²SCAN), the middle-range hybrid HISS and plain r²SCAN. Each has its own band edges and its own curves, along the line between the two charges' minima. A small v is a vacancy. HSE06's levels passed their lab check, missing 55 measured ones, mostly in Si, Ge and GaN, by 0.13 eV on average (10% of the gap), while HISS's and r²SCAN's failed it. HSE06's differences within a host missed by 0.14 eV, nearly their own mean size, its only three in oxides were about 0.4 eV too shallow, and no gate oxide or silicon nitride was checked."], "members": [{"member": "(+3/+2)", "note": "+3 is never the stable charge. Its own record has further notes. It's outside the gap in r²SCAN.", "HSE06": 0.4, "DD-r²SCAN": 0.97, "HISS": 1.05, "r²SCAN": -0.49}, {"member": "(+2/+1)", "note": "+1 is never the stable charge.", "HSE06": 2.05, "DD-r²SCAN": 2.55, "HISS": 2.69, "r²SCAN": 1.12}, {"member": "(+1/0)", "note": "+1 is never the stable charge. Its own record has further notes.", "HSE06": 1.56, "DD-r²SCAN": 2.12, "HISS": 2.23, "r²SCAN": 0.59}], "agreement": {"margin": 0.03, "all methods": {"on_each_pair's_order": {"disagree": 0}}, "DD-r²SCAN against HSE06": {"on_each_member's_sign": {"disagree": 0}, "on_each_pair's_order": {"disagree": 0}, "mean_difference": 0.543, "mean_absolute_difference_as_percent_of_the_mean_size": 40.6, "mean_absolute_difference_in_changes_between_members_as_percent_of_their_mean_size": 4.2}, "HISS against HSE06": {"on_each_member's_sign": {"disagree": 0}, "on_each_pair's_order": {"disagree": 0}, "mean_difference": 0.653, "mean_absolute_difference_as_percent_of_the_mean_size": 48.9, "mean_absolute_difference_in_changes_between_members_as_percent_of_their_mean_size": 1.8}, "r²SCAN against HSE06": {"on_each_pair's_order": {"disagree": 0}, "mean_difference": -0.93, "mean_absolute_difference_as_percent_of_the_mean_size": 69.6, "mean_absolute_difference_in_changes_between_members_as_percent_of_their_mean_size": 4.8}}}, {"quantity": "the mean of the two charges' relaxation energies, in eV", "methods_and_checks": ["DFT, in supercells of 120 to 224 sites, with the screened hybrid HSE06, r²SCAN with 1/ε∞ of exact exchange (DD-r²SCAN), the middle-range hybrid HISS and plain r²SCAN. Each has its own band edges and its own curves, along the line between the two charges' minima. A small v is a vacancy. These missed their lab check: 20 in HSE06, mostly in GaN, were too large by 0.17 eV on average (53% of their mean), as an offset and not a factor, though changes within a host were good to 28%."], "members": [{"member": "(+3/+2)", "note": "+3 is never the stable charge. Its own record has further notes. r²SCAN's rests on an extended curve.", "HSE06": 1.03, "DD-r²SCAN": 1.12, "HISS": 1.21, "r²SCAN": 0.81}, {"member": "(+2/+1)", "note": "+1 is never the stable charge. HSE06's, DD-r²SCAN's, HISS's and r²SCAN's rest on an extended curve.", "HSE06": 1.08, "DD-r²SCAN": 1.12, "HISS": 1.09, "r²SCAN": 0.96}, {"member": "(+1/0)", "note": "+1 is never the stable charge. Its own record has further notes.", "HSE06": 0.96, "DD-r²SCAN": 1.03, "HISS": 1.09, "r²SCAN": 0.85}], "agreement": {"margin": 0.03, "all methods": {"on_each_member's_sign": {"disagree": 0}, "on_each_pair's_order": {"agree": 0}}, "DD-r²SCAN against HSE06": {"on_each_member's_sign": {"disagree": 0}, "on_each_pair's_order": {"disagree": 0}, "mean_difference": 0.0667, "mean_absolute_difference_as_percent_of_the_mean_size": 6.5, "mean_absolute_difference_in_changes_between_members_as_percent_of_their_mean_size": 41.7}, "HISS against HSE06": {"on_each_member's_sign": {"disagree": 0}, "mean_difference": 0.107, "mean_absolute_difference_as_percent_of_the_mean_size": 10.4, "mean_absolute_difference_in_changes_between_members_as_percent_of_their_mean_size": 141.7}, "r²SCAN against HSE06": {"on_each_member's_sign": {"disagree": 0}, "mean_difference": -0.15, "mean_absolute_difference_as_percent_of_the_mean_size": 14.7, "mean_absolute_difference_in_changes_between_members_as_percent_of_their_mean_size": 91.7}}}, {"quantity": "the classical barrier to capturing an electron, in eV, where the level is in the gap and the curves give one under 2.5", "methods_and_checks": ["DFT, in supercells of 120 to 224 sites, with the screened hybrid HSE06, r²SCAN with 1/ε∞ of exact exchange (DD-r²SCAN), the middle-range hybrid HISS and plain r²SCAN. Each has its own band edges and its own curves, along the line between the two charges' minima. A small v is a vacancy. These missed their lab check: half of 16 in HSE06 were 0.12 to 2.3 eV where the measured activation energy is under 0.09, so a high one doesn't show that the real capture is slow."], "members": [{"member": "(+3/+2)", "note": "+3 is never the stable charge. Its own record has further notes. HSE06's is 0.3 to 0.5, by where the extension begins."}, {"member": "(+2/+1)", "note": "+1 is never the stable charge. HSE06's, DD-r²SCAN's, HISS's and r²SCAN's rest on an extended curve.", "HSE06": 0.07, "DD-r²SCAN": 0.01, "HISS": 0.01}, {"member": "(+1/0)", "note": "+1 is never the stable charge. Its own record has further notes. DD-r²SCAN's and HISS's rest on an extended curve.", "HSE06": 0.0, "DD-r²SCAN": 0.01, "HISS": 0.0, "r²SCAN": 0.02}]}, {"quantity": "the classical barrier to capturing a hole, in eV, where the level is in the gap and the curves give one under 2.5", "methods_and_checks": ["DFT, in supercells of 120 to 224 sites, with the screened hybrid HSE06, r²SCAN with 1/ε∞ of exact exchange (DD-r²SCAN), the middle-range hybrid HISS and plain r²SCAN. Each has its own band edges and its own curves, along the line between the two charges' minima. A small v is a vacancy. These missed their lab check: half of 16 in HSE06 were 0.12 to 2.3 eV where the measured activation energy is under 0.09, so a high one doesn't show that the real capture is slow."], "members": [{"member": "(+3/+2)", "note": "+3 is never the stable charge. Its own record has further notes.", "DD-r²SCAN": 0.01, "HISS": 0.01}, {"member": "(+2/+1)", "note": "+1 is never the stable charge. DD-r²SCAN's rests on an extended curve.", "r²SCAN": 0.0}, {"member": "(+1/0)", "note": "+1 is never the stable charge. Its own record has further notes. In HSE06 the carrier moves to other atoms on the way to the valence band, and the curves follow it.", "r²SCAN": 0.02}]}]}